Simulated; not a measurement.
{"formula": "MgHf6In", "space_group": "P4/mmm", "property": "orbital make-up of the electronic states", "method": {"name": "r²SCAN, with Löwdin's projections of the states", "program": "our DFT code", "known_error": "In our tests on 61 crystals, our DFT code and VASP agreed within 0.05 eV on a centre and 1 point on a share nine times in ten, but another choice of orbitals often changes a share by 10 to 60% of itself, and typically moves a centre by 0.1 eV, or by 0.3 for an early metal's d and 0.7 for a metal's p."}, "notes": ["Our DFT code projects the states on free atoms' orbitals, made orthogonal by Löwdin's method, and our own script averages over energy, so counts and shares are approximate.", "A shell's centre is the mean energy of the middle 80% of its filled states, over all its element's atoms, and its marks are the means around their 10% and 90% points. Its count includes its share of the bonds, so a formally empty shell has one too.", "Energies are from the Fermi level, and states are counted down to −17 eV. A shell may have gaps between its marks, so its centre is a mean and needn't be a level. Weight in a distant band can pull a mark far out, and the centre too.", "Densities of states are of both spins, and are converged to about 5%, except beside narrow peaks and in dips. Those at the Fermi level are averaged over about 0.1 eV, so beside a steep edge they take in its tail.", "The rest of the states lies in shells that aren't named, such as most elements' outer s, or in no orbital, as between the atoms. Most metals' empty p shells aren't projected on, so their neighbours' counts and shares take in part of that weight.", "These states are calculated without spin–orbit coupling, which would split Hf 5d and In 5p."], "values": {"filled_shells": {"Hf 5d": {"electrons_per_atom": 3.1, "centre_eV": -1.48, "lower_mark_eV": -3.6, "upper_mark_eV": -0.3}, "In 5s": {"electrons_per_atom": 1.1, "centre_eV": -6.5, "lower_mark_eV": -7.9, "upper_mark_eV": -3.8}, "In 5p": {"electrons_per_atom": 2.5, "centre_eV": -2.67, "lower_mark_eV": -5.0, "upper_mark_eV": -0.9}}, "states_at_the_fermi_level_per_eV_per_atom": 0.89, "mean_states_per_eV_per_atom_in_ranges_from_the_fermi_level": {"−1.5 to 0 eV": 1.02, "−0.3 to 0 eV": 0.78, "0 to 0.3 eV": 0.72, "0 to 1.5 eV": 0.91}, "shares_at_the_fermi_level_percent": {"Hf 5d": 85, "In 5p": 2, "the rest": 13}, "states_at_the_fermi_level_per_eV_per_atom_of_its_element": {"Hf 5d": 1.0, "In 5s": 0.015, "In 5p": 0.17}}, "structure": {"cell": {"a": 4.416, "c": 8.831}, "sites": [["Mg", "1a", 0, 0, 0], ["Hf", "1c", 0.5, 0.5, 0], ["Hf", "1d", 0.5, 0.5, 0.5], ["Hf", "4i", 0, 0.5, 0.25], ["In", "1b", 0, 0, 0.5]], "relaxed_in": "r²SCAN", "starting_structure": "a calculated one from the Alexandria database"}, "ground_state": {"method": "r²SCAN", "program": "our DFT code", "energy_above_hull_meV_per_atom": 51, "magnetic_order": "none"}, "notes_on_the_results": {"notes": ["Within 1.5 eV of the Fermi level the density of states, per eV and atom and averaged over about 0.1 eV, is highest (1.41) at +1.05 eV. It stays above half of that from +0.48 to +1.28 eV. Within 1.5 eV of the Fermi level it is lowest (0.25) at the upper end of that range."]}, "run_times": {"this_property": ["Our DFT code, r²SCAN single point with density of states (8 atoms, 256 k-points, 1,800-point k-mesh for the density of states): 32 s on 16 vCPUs (Intel Xeon)."]}}